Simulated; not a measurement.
{"formula": "C10H5F3N4S", "space_group": "P-1", "property": "spin–orbit splittings at the band edges", "method": {"name": "r²SCAN with spin–orbit coupling", "program": "dft", "known_error": "In our tests on 11 semiconductors with no atom heavier than tellurium, r²SCAN's split-off energies were typically 5% under the measured ones (in Carrier and Wei, arXiv:cond-mat/0403409), while its gaps are usually too narrow, and its spin splittings have had only one test against measurement (Sakano et al., arXiv:1205.3005)."}, "notes": ["The bands, and so the gap, were made self-consistent with spin–orbit coupling, with no atom moved.", "The crystal has an inversion, which with time reversal keeps every level twofold, so no band's spins are split.", "Coordinates of k are in the reciprocal axes of the conventional cell.", "The remaining notes are on the crystal's structure and ground state.", "In a crystal of molecules, the gap in r²SCAN+rVV10 was typically 35 to 45% narrower than by G₀W₀ in our tests."], "structure": {"cell": {"a": 7.059, "b": 7.776, "c": 9.65, "alpha": 109.05, "beta": 88.63, "gamma": 100.98}, "sites": [["C", "2i", 0.0037, 0.3493, 0.2126], ["C", "2i", 0.0009, 0.7742, 0.0528], ["C", "2i", 0.0849, 0.6759, 0.9217], ["C", "2i", 0.1687, 0.1599, 0.9605], ["C", "2i", 0.1685, 0.2817, 0.2256], ["C", "2i", 0.1928, 0.8801, 0.4917], ["C", "2i", 0.2392, 0.7476, 0.1915], ["C", "2i", 0.2484, 0.1841, 0.0952], ["C", "2i", 0.2495, 0.3098, 0.3651], ["C", "2i", 0.2571, 0.6096, 0.942], ["H", "2i", 0.0479, 0.7985, 0.4611], ["H", "2i", 0.1965, 0.0249, 0.5048], ["H", "2i", 0.2441, 0.8697, 0.5935], ["H", "2i", 0.3019, 0.4633, 0.7261], ["H", "2i", 0.4592, 0.4568, 0.861], ["N", "2i", 0.0778, 0.8097, 0.1882], ["N", "2i", 0.3084, 0.3355, 0.4824], ["N", "2i", 0.3307, 0.6498, 0.0774], ["N", "2i", 0.3473, 0.5069, 0.8326], ["S", "2i", 0.3581, 0.7847, 0.3574], ["F", "2i", 0.071, 0.5593, 0.6629], ["F", "2i", 0.2487, 0.0655, 0.8403], ["F", "2i", 0.4005, 0.1107, 0.1044]], "relaxed_in": "r²SCAN+rVV10", "starting_structure": "a measured one from the Crystallography Open Database"}, "values": {"r²SCAN_gap_without_the_coupling_eV": 2.52, "r²SCAN_gap_with_the_coupling_eV": 2.52, "valence_top_at": "zone-boundary point k = (0.5, −0.5, 0.5)", "conduction_bottom_at": "near k = (0.03, 0.33, −0.51)", "valence_spin_splitting_meV": 0, "valence_spin_splitting_coefficient_α_eV_Å": 0, "conduction_spin_splitting_meV": 0, "conduction_spin_splitting_coefficient_α_eV_Å": 0}, "ground_state": {"method": "r²SCAN+rVV10", "program": "dft", "energy_above_hull_meV_per_atom": 296, "magnetic_order": "none"}, "notes_on_the_results": {"notes": ["Without the coupling, neither edge is a threefold level that lies clear of the other bands, so no split-off energy is given.", "The remaining notes are on the crystal's structure and ground state.", "Its volume ends 8% smaller than in the measured structure from which it began. The calculation leaves out thermal and zero-point expansion."]}, "run_times": {"this_property": ["r²SCAN single point, 2 runs (46 atoms): 8 s (24 k-points) and 17 s (96 k-points) on 16 vCPUs (AMD EPYC).", "r²SCAN single point with band energies, 3 runs (46 atoms, 24 k-points): from 7 s (bands at 30 k-points) to 19 s (bands at 107 k-points) on 16 vCPUs (AMD EPYC), summing to 40 s.", "r²SCAN+SOC single point with band energies (46 atoms, 24 k-points, with a search for the band edges over many further k-points): 38 s on 16 vCPUs (AMD EPYC).", "Together these used 27 vCPU-minutes."]}}